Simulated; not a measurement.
{"formula": "AgSO3", "space_group": "P2_1/c", "property": "band gap under pressure", "method": {"name": "r²SCAN, from cells of slightly less and more volume with the shape and atoms relaxed, at 0 K", "program": "dft", "known_error": "In our tests of r²SCAN on nine mostly stiff crystals without moments, the gap's dE/d ln V was on average 1.0 eV from the measured one and its dE/dP 7 meV per GPa, though a soft crystal's error per GPa can be many times that."}, "notes": ["The remaining notes are on the crystal's structure and ground state.", "r²SCAN puts Cu's and Ag's filled d levels too high, so such a compound's gap is typically 0.8 to 1.5 eV too narrow, and can close."], "caution": "Some of these results are doubtful; see the notes after them.", "values": {"gap_slope_with_pressure_meV_per_GPa": null, "gap_slope_with_log_volume_eV": null, "least_direct_gap_slope_with_log_volume_eV": null, "hydrostatic_bulk_modulus_GPa": 14.9}, "structure": {"cell": {"a": 5.707, "b": 6.04, "c": 10.19, "beta": 119.96}, "sites": [["Ag", "4e", 0.1984, 0.1162, 0.2559], ["S", "4e", 0.1527, 0.6215, 0.0663], ["O", "4e", 0.0068, 0.7798, 0.1092], ["O", "4e", 0.2373, 0.7116, 0.9638], ["O", "4e", 0.3629, 0.4958, 0.1937]], "relaxed_in": "r²SCAN", "starting_structure": "a calculated one from the Alexandria database"}, "ground_state": {"method": "r²SCAN", "program": "dft", "energy_above_hull_meV_per_atom": 62, "band_gap_eV": 3.47, "magnetic_order": "none"}, "notes_on_the_results": {"notes": ["With 2% less and more volume (steps of 0.02 in ln V), and the shape and atoms relaxed, the pressure changes by +0.34 and −0.26 GPa, which is a bulk modulus of 14.9 GPa. Each 1% of volume changes a by 0.00%, b by 0.47% and c by 0.47%, and the angles too.", "The r²SCAN gap changes by +10 meV when squeezed and by +3 meV when stretched. Those make no single slope. The squeezed side alone gives a dE/d ln V of −0.51 eV and the stretched side 0.14, and neither counts as a result.", "The least direct gap changes by −5 meV when squeezed and by +24 meV when stretched. Those make no single slope. The squeezed side alone gives a dE/d ln V of 0.25 eV and the stretched side 1.20, and neither counts as a result."]}, "run_times": {"this_property": ["r²SCAN relaxation in a fixed cell, 9 runs (20 atoms, 126 k-points): from 11 s (1 step) to 32 s (7 steps) on 16 vCPUs (AMD EPYC), summing to 3.8 min.", "r²SCAN single point with band energies, 3 runs (20 atoms, 36 k-points): from 10 s (bands at 51 k-points) to 11 s (bands at 52 k-points) on 16 vCPUs (AMD EPYC), summing to 31 s.", "Together these used 70 vCPU-minutes."]}}